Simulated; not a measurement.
{"formula": "In12SnBi7", "space_group": "R-3", "property": "Bader charges", "method": {"name": "r²SCAN+rVV10, with Bader's analysis of the density", "program": "our DFT code", "known_error": "In our tests on over 100 crystals, our DFT code's and VASP's mean charges of an element differed by 0.01 e in the median, and by about 0.3 e at most, in perchlorates, where our DFT code's match a calculation with all the electrons."}, "notes": ["A Bader charge is not an oxidation state: in a salt it's usually smaller, and in an alloy it also counts how the atoms share the space.", "Our own script averages the atoms' charges, and gives any maximum of the density on a bond between two like atoms of a non-metal or metalloid to those atoms.", "Electrons between the atoms, as in an electride, count as an atom's unless the density has a maximum there.", "The values leave out spin–orbit coupling."], "caution": "The crystal's structure or ground state is in some doubt; see the notes after the results.", "structure": {"cell": {"a": 14.826, "c": 9.021}, "sites": [["In", "18f", 0.0753, 0.2483, 0.4671], ["In", "18f", 0.0213, 0.2535, 0.1336], ["Sn", "3a", 0, 0, 0], ["Bi", "3b", 0, 0, 0.5], ["Bi", "18f", 0.0311, 0.1945, 0.808]], "relaxed_in": "r²SCAN+rVV10", "starting_structure": "a calculated one from the Alexandria database"}, "values": {"mean_charges_e": {"In": 0.16, "Sn": 0.23, "Bi": -0.31}, "mean_basin_volumes_Å3": {"In": 25.7, "Sn": 27.0, "Bi": 33.8}}, "ground_state": {"method": "r²SCAN+rVV10", "program": "our DFT code", "energy_above_hull_meV_per_atom": 70, "magnetic_order": "none"}, "notes_on_the_results": {"notes": ["The remaining notes are on the crystal's structure and ground state.", "The crystal's relaxation moved far from the starting structure."]}, "run_times": {"this_property": ["Our DFT code, r²SCAN+rVV10 single point with Bader charges (20 atoms, 200 k-points): 41 s on 16 vCPUs (Intel Xeon)."]}}